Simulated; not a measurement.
{"formula": "DySCl", "space_group": "P2_1/c", "property": "dielectric response", "method": {"name": "r²SCAN perturbation theory, at 0 K", "program": "our DFT code", "known_error": "In our tests against measurements, in r²SCAN, electronic permittivities of main-group and closed-shell compounds were typically 4% too high (65 crystals), and static ones under 20 were 4% off (85, mostly measured at room temperature), but no tested crystal had 4f in the core without being an oxide."}, "notes": ["The indices and the reflectance, at normal incidence, hold well below the gap and above the vibrations, and the polarisability is by Clausius and Mossotti's relation. A single permittivity is a mean over directions, and the single index and the reflectance follow from the mean electronic permittivity. The principal indices are listed lowest first, and the birefringence is their spread.", "Tensors have x along a and y in the plane of a and b, and a Born tensor is that of the atom at its site's listed position, with a row for each direction of the field.", "The listed frequencies are harmonic, at Γ and transverse, with each degenerate set given once. Stability away from Γ wasn't calculated.", "The remaining notes are on the crystal's structure and ground state.", "Dy is calculated as trivalent, with its 4f electrons held in the core, so their moment and levels are left out. Its PAW file is pslibrary's, regenerated with an added f projector that was set by agreement with VASP.", "The gap in r²SCAN is usually too narrow, but the 4f levels that are left out, above all Pr's and Tb's, can really lie inside a wide gap, and make the real one narrower still."], "values": {"static_permittivity": 10.6, "electronic_permittivity": 4.64, "ionic_permittivity": 5.96, "refractive_index": 2.15, "principal_refractive_indices": [2.027, 2.213, 2.219], "birefringence": 0.192, "reflectance_below_the_gap": 0.134, "electronic_polarisability_Å3_per_formula_unit": 9.63, "static_permittivity_tensor": [[8.53, 0, -0.92], [0, 12.0, 0], [-0.92, 0, 11.3]], "electronic_permittivity_tensor": [[4.12, 0, -0.09], [0, 4.9, 0], [-0.09, 0, 4.91]], "born_charges_e": [{"site": "Dy", "mean": 3.72, "tensor": [[3.25, 0.17, -0.08], [-0.06, 4.01, -0.11], [-0.12, -0.19, 3.9]]}, {"site": "S", "mean": -2.3, "tensor": [[-1.48, -0.06, 0.25], [0.04, -2.73, 0.22], [0.25, 0.46, -2.69]]}, {"site": "Cl", "mean": -1.42, "tensor": [[-1.77, 0.64, -0.17], [0.65, -1.28, -0.38], [-0.14, -0.37, -1.21]]}], "infrared_active_frequencies_cm-1": [87, 89, 92, 103, 155, 166, 173, 189, 194, 207, 222, 235, 238, 278, 337], "permittivity_that_each_adds": [0.03, 0.35, 0.56, 0.18, 0.26, 0.49, 0.46, 0.04, 0.29, 0.9, 1.12, 0.13, 1.04, 0.04, 0.05], "other_optical_frequencies_cm-1": [45, 79, 81, 89, 93, 122, 134, 149, 176, 190, 199, 200, 208, 249, 253, 290, 303, 338], "highest_polar_longitudinal_frequency_cm-1": 352}, "structure": {"cell": {"a": 6.625, "b": 6.656, "c": 6.798, "beta": 100.98}, "sites": [["Dy", "4e", 0.1887, 0.0445, 0.2937], ["S", "4e", 0.0637, 0.7426, 0.5121], ["Cl", "4e", 0.4376, 0.167, 0.6607]], "relaxed_in": "r²SCAN", "starting_structure": "a calculated one from the Materials Project"}, "ground_state": {"method": "r²SCAN", "program": "our DFT code", "energy_above_hull_meV_per_atom": 0, "magnetic_order_without_4f_moments": "none"}, "notes_on_the_results": {"notes": ["Of the 5.96 that the ions add to the mean permittivity, 1.12 comes from the vibration at 222 cm⁻¹ (kinetic energy 73% S, 15% Dy and 11% Cl), 1.04 from that at 238 cm⁻¹ (85% S and 12% Dy) and 0.90 from that at 207 cm⁻¹ (63% Cl, 21% Dy and 16% S). The lowest vibration that adds 0.1 or more is at 89 cm⁻¹ (83% Cl and 13% Dy), and adds 0.35. The polar vibrations' mean frequency, weighted by what each adds and taken over inverse squares, is 155 cm⁻¹.", "The lowest optical vibration's kinetic energy is 97% Cl, and the highest one's 97% S.", "The structure's symmetry forbids piezoelectricity.", "The remaining notes are on the crystal's structure and ground state.", "Only estimates put some other structures of this formula higher, so one may still be lower. They rest on stored DFT results in our DFT code's r²SCAN+rVV10 and VASP's r²SCAN, shifted by a fit to the scale of our DFT code's r²SCAN. Only the shift depends on structures that a learned potential relaxed."]}, "run_times": {"this_property": ["Our DFT code, r²SCAN DFPT Γ-point phonons, permittivity and Born charges with their ground state (12 atoms, 36 k-points, 160-point k-mesh for the field's response in a reduced basis, 224-point k-mesh for the sum of the electric susceptibility): 15 min on 4 vCPUs (Intel Xeon Platinum 8259CL)."]}}